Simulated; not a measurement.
{"formula": "Ti8C5", "space_group": "R-3m", "property": "phonon-limited electrical resistivity", "method": {"name": "Harmonic phonons and their coupling to the electrons by linear response in r²SCAN, without spin–orbit coupling, and then the Boltzmann equation, whose result our own script scales to the converged plasma energy", "program": "dft", "known_error": "In our tests it gave 0.35 to 1.6 times the measured resistivities of 37 compounds, and typically 0.85 times."}, "notes": ["The mesh of phonons stands for a supercell 12 Å wide. The electrons' smearing of 0.4 eV, with which the phonons were calculated, can hide a weak charge-density wave. For the sums over the Fermi surface, the phonons and their coupling were interpolated onto a much denser mesh.", "The resistivity that is given without an axis is the inverse of the conductivity's mean over directions, the mean free path is a mean too, and the plasma energy a root mean square.", "The wire is a square one along the best of three directions at right angles, whose walls scatter every electron diffusely. Wires in other directions may differ: in our two tests on cubic metals, they gave up to 7% more in NiAl, and about twice as much in ReO₃.", "In our tests on 20 superconductors, λ in r²SCAN was typically 1.5 times the value inferred from experiment."], "caution": "Some of these results are doubtful; see the notes after them.", "structure": {"cell": {"a": 6.121, "c": 14.852}, "sites": [["Ti", "6c", 0, 0, 0.2442], ["Ti", "18h", 0.162, 0.838, 0.0877], ["C", "3a", 0, 0, 0], ["C", "3b", 0, 0, 0.5], ["C", "9d", 0.5, 0, 0.5]], "relaxed_in": "r²SCAN", "starting_structure": "a calculated one from the Materials Project"}, "values": {"resistivity_300K_microohm_cm": 43, "resistivity_by_axis_300K_microohm_cm": {"a": 41, "c": 50}, "resistivity_rise_300K_percent_per_K": 0.48, "resistivity_77K_microohm_cm": 2.3, "resistivity_of_8nm_wire_along_best_of_three_axes_300K_microohm_cm": 79, "current_weighted_mean_free_path_300K_nm": 9.5, "drude_lifetime_300K_fs": 30, "electronic_thermal_conductivity_by_wiedemann_franz_300K_W_per_m_K": 17, "plasma_energy_eV": 1.9, "plasma_energy_by_axis_eV": {"a": 1.9, "c": 1.9}, "root_mean_square_fermi_speed_1e6_m_per_s": 0.24, "states_of_both_spins_at_fermi_level_per_eV_per_atom": 0.3, "electron_phonon_coupling_lambda": 0.18, "transport_electron_phonon_coupling": 0.18, "phonon_energy_below_which_half_of_the_transport_coupling_lies_meV": 36, "phonon_energy_below_which_half_of_the_resistivity_at_77K_lies_meV": 28}, "ground_state": {"method": "r²SCAN", "program": "dft", "energy_above_hull_meV_per_atom": 21, "magnetic_order": "none"}, "notes_on_the_results": {"notes": ["The density of states is averaged over much less than 0.1 eV, and a mean over that range differs from it.", "In μΩ cm, the resistivity is 1207 times the transport coupling, λ_tr, over the square of the plasma energy in eV, times 0.78 for how fully 300 K excites the phonons, and times 0.94 for the rest: the current favours the states that scatter least, and the bands change within kT of the Fermi level. The rise with temperature and the value at 77 K are by Ziman's formula, which at 77 K lay 10 to 80% above the full Boltzmann equation in our tests.", "The mean free path isn't scaled to the converged plasma energy, and its convergence with the mesh for the Fermi surface wasn't checked. With an eighth of the points on the mesh for the Fermi surface, the resistivity comes out 2% higher, and changes by up to 7% along single directions, and the wire's differs by 10%. That is usually mostly the coarser mesh's own error, and no error bar. The full mesh's density of states is within 3% of the converged one. The phonons' own mesh wasn't refined.", "The remaining notes are on the crystal's structure and ground state.", "Learned potentials relaxed some other structures of this formula and put them higher, and DFT didn't calculate them, so one may still be lower."]}, "run_times": {"this_property": ["r²SCAN single point, 2 runs (13 atoms): 4 s (4×4×4 k-mesh) and 10 s (8×8×8 k-mesh) on 4 vCPUs (Intel Xeon 6975P-C).", "r²SCAN relaxation (13 atoms, 6×6×6 k-mesh, 2 steps): 12 s on 4 vCPUs (Intel Xeon 6975P-C).", "r²SCAN DFPT electron–phonon coupling with its ground state, Boltzmann resistivity and Eliashberg equations (13 atoms, 6×6×6 k-mesh, 2×2×2 q-mesh, 14×14×14 fine k- and q-mesh): 62 min on 60 vCPUs (Intel Xeon).", "Together these used 62 vCPU-hours."]}}